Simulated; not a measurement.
{"material": "amorphous Hf₆₇Sc₂₈Al₅ oxynitride with 50% N", "nominal_atomic_percent": {"Al": 2.03, "Hf": 27.15, "N": 29.74, "O": 29.74, "Sc": 11.35}, "how_its_cells_were_made": "The learned potential PET-MAD-S 1.6 cooled 6 melts of about 98 atoms (starting temperature 4300 to 4400 K) at 95 to 290 K/ps, with its pressure corrected to DFT's, to 45% of their starting temperature, and then to 300 K in a few ps. VASP, in r²SCAN+rVV10 without spin, then relaxed each glass's atoms and volume at 0 K. Springs kept the hot anions from pairing. So fast a quench leaves more disorder than a real glass has, and the composition may really crystallise or unmix.", "cells": 6, "density": {"method": "The volume that VASP's r²SCAN+rVV10 gave after the learned potential's quench.", "known_error": "It was 4% from the measured density (root mean square) in 45 oxide glasses and dense films.", "g_per_cm3": 8.11}, "thermal_conductivity": {"method": "Calculated by the harmonic theory of Allen and Feldman, in r²SCAN+rVV10 without spin, by our plane-wave PAW DFT code. That relaxed each cell's atoms again at its volume, to 0.003 eV/Å, and found its force constants by perturbation theory, at 500 eV and Γ. They were interpolated to 4×4×4 wavevectors, with the long-ranged forces of the Born charges. A mode's diffusivity sums its couplings to the others by the heat flux, and we gave that sum's delta function a Gaussian's standard deviation of 1.1 to 1.2 meV, which is four spacings of the lower half of the modes. The modes have Bose–Einstein statistics, and the structure is frozen at every temperature. Anharmonicity, the long free paths of sound waves, any electrons' heat and a film's interfaces are left out.", "known_error": "It usually reads low, and it failed its check on films. For about 55 bulk oxide glasses at room temperature, it gave a median 0.8 of the measured value, and 0.65 to 1.1 for eight in ten. About a quarter of those were measured as diffusivities, which we multiplied by our own heat capacities. For 19 oxide and nitride films the median was 0.8 too, but that range was 0.5 to 1.6, and it predicted the changes between one laboratory's films no better than assuming none. In–Zn and In–Ga–Zn oxides read 0.45 to 0.75, and no oxide of Hf or Zr could be checked. Other temperatures are nearly unchecked, and the cold values can be much lower still, as Si₃N₄'s was at 100 K.", "numerical_tests": "In tests on three to fourteen oxide cells each, other k-points, a higher cutoff or HSE06 moved the value at 300 K by under 2%. Twice the atoms moved Al₂O₃'s by 2%, and SiO₂'s by −1 ± 8%. VASP's force constants, with our own sum, agreed within 3% in two cells.", "cautions": ["Some of these results are doubtful; see the notes after them."], "at_300_k_w_per_m_k": 0.795, "its_standard_error_over_the_cells": 0.008, "by_cell_at_300_k_w_per_m_k": {"1": 0.813, "2": 0.812, "3": 0.774, "4": 0.809, "5": 0.769, "6": 0.793}, "thermal_diffusivity_at_300_k_mm2_per_s": 0.329, "by_temperature_w_per_m_k": {"100 K": 0.389, "150 K": 0.536, "200 K": 0.65, "250 K": 0.734, "300 K": 0.795, "400 K": 0.872, "500 K": 0.915, "600 K": 0.94}, "notes_on_the_results": {"cautions": ["In cell 6, the Bragg reflections are near or over our limit for a glass, so there may be some crystalline order."]}}, "minimum_thermal_conductivity": {"method": "Cahill and Pohl's formula, for comparison, with the speeds of sound from Voigt's averages of VASP's r²SCAN+rVV10 elastic constants. For those a learned potential proposed how the ions follow a strain.", "known_error": "For about 75 oxides and nitrides, the value at 300 K was a median 1.0 times the measured one, and 0.7 to 1.6 for eight in ten. Such cells' Young's moduli average about a fifth under the measured ones, so the speeds are probably a tenth low.", "longitudinal_and_transverse_speeds_km_per_s": [5.19, 2.64], "at_300_k_w_per_m_k": 0.94, "at_high_temperature_w_per_m_k": 1.1}, "thermodynamics": {"method": "Our harmonic sums over the same r²SCAN+rVV10 modes of our DFT code, at constant volume.", "known_error": "They weren't checked against measurements. They leave out anharmonicity, expansion, the glass transition and the configurational entropy.", "heat_capacity_j_per_g_k": {"100 K": 0.124, "150 K": 0.185, "200 K": 0.234, "250 K": 0.271, "300 K": 0.298, "400 K": 0.333, "500 K": 0.353, "600 K": 0.365}, "vibrational_entropy_at_300_k_j_per_k_and_mole_of_atoms": 19.9, "zero_point_energy_mev_per_atom": 68.7}, "vibrations": {"method": "Our sums over the same harmonic r²SCAN+rVV10 modes and Allen–Feldman diffusivities of our DFT code, with the cells pooled. A participation ratio is 1 where all atoms share a mode's energy equally.", "known_error": "They weren't checked against measurements. In four cells of various glasses, VASP's wavenumbers agreed within about 5 cm⁻¹ (root mean square). So small a cell describes the lowest band poorly, and overstates a localised mode's participation ratio.", "columns": ["per cent of the modes", "their mean diffusivity in mm²/s", "per cent of the conductivity at 300 K", "their mean participation ratio at Γ", "per cent of the infrared intensity at Γ, by the Born charges of every cell"], "by_wavenumber_per_cm": {"0 to 50": [1.6, 0.921, 6.1, 0.16, 0.1], "50 to 100": [7.9, 0.48, 15.1, 0.22, 0.8], "100 to 150": [10.4, 0.367, 15.0, 0.24, 1.3], "150 to 200": [8.9, 0.327, 11.0, 0.3, 2.2], "200 to 250": [7.3, 0.268, 7.2, 0.31, 5.3], "250 to 300": [6.7, 0.253, 5.9, 0.3, 8.7], "300 to 350": [7.2, 0.275, 6.5, 0.3, 12.0], "350 to 400": [7.0, 0.296, 6.4, 0.33, 13.2], "400 to 450": [7.0, 0.303, 6.1, 0.32, 13.0], "450 to 500": [7.0, 0.296, 5.5, 0.3, 12.2], "500 to 550": [6.5, 0.29, 4.6, 0.29, 10.2], "550 to 600": [5.4, 0.283, 3.4, 0.27, 7.7], "600 to 650": [4.4, 0.275, 2.4, 0.27, 4.7], "650 to 700": [3.7, 0.282, 1.9, 0.26, 2.9], "700 to 750": [3.4, 0.287, 1.6, 0.21, 2.1], "750 to 800": [3.1, 0.19, 0.8, 0.15, 1.6], "800 to 850": [2.0, 0.108, 0.3, 0.08, 1.3], "850 to 900": [0.5, 0.07, 0.0, 0.05, 0.5], "900 to 950": [0.1, 0.022, 0.0, 0.02, 0.1]}}, "dielectric_response": {"method": "Perturbation theory in r²SCAN+rVV10 by our DFT code, on a shifted 2×2×2 mesh, with the ions' part from the harmonic modes at Γ. One soft mode can dominate that part in a cell, so these are medians over every cell.", "known_error": "These weren't themselves checked against measurements. In 356 oxide cells both constants were a median 2% above those of a method in VASP, whose static constant erred by about 25% against measured oxides. That one was 1.6 to 1.8 times too high for five of nine films with much La or Zr, and only 0.4 to 0.6 of the four highest measured constants, those of Nb₂O₅, SrTa₂O₆, LaLuO₃ and a bismuth borate.", "electronic_dielectric_constant": 5.82, "static_dielectric_constant": 24.0, "mean_born_charges_e": {"Al": 2.95, "Hf": 4.74, "N": -3.29, "O": -2.67, "Sc": 3.76}}, "notes_on_the_results": {"remarks": ["3 of the 6 melts showed Bragg peaks at first, and ended amorphous only when cooled again, faster."]}, "run_times": ["r²SCAN+rVV10 relaxation, perturbation theory with a field and Allen–Feldman sums in our DFT code, 6 runs (96 to 101 atoms): 768 to 1,130 s each on 16 vCPUs (AMD EPYC)."]}